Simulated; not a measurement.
{"formula": "Sr(ClO3)2", "space_group": "Fdd2", "property": "Seebeck coefficient against doping and temperature", "of": {"carriers": "electrons"}, "method": {"name": "Boltzmann equation at a constant relaxation time, on HSE06's bands with spin–orbit coupling, as our own script fitted them to its levels and r²SCAN's", "program": "The DFT code and BoltzTraP2 26.3.1", "known_error": "In our only tests with gaps over 1 eV in r²SCAN, on three oxides and TiCoSb, whose gaps reach 2.2 eV, it fell short of all 14 measured coefficients, typically by a third."}, "notes": ["BoltzTraP2 interpolated the bands from 63 k-points that symmetry leaves distinct, and misses further points near the edges by about 2 meV.", "Each mass is that of one parabolic band with as many electrons and the same conductivity or Seebeck coefficient.", "The values without an axis are for grains of all orientations side by side.", "While one sign of carrier conducts, the coefficient depends on how the relaxation time changes with energy, and not on its length. The second set of values has scattering in proportion to the density of states, which in doped crystals missed measurements by more, nearly always falling short, and sometimes had the wrong sign.", "The highest power factor is sought among the dopings of 10¹⁷ to 10²¹ per cm³ that give the coefficient the carriers' own sign, and leave the Fermi level within 0.5 eV of the gap.", "Doping only moves the Fermi level in the static crystal's bands, which is crude at 10²¹ per cm³. Phonon drag and polarons are left out, and whether the crystal can be so doped or so heated isn't calculated.", "The remaining notes are on the crystal's structure and ground state.", "The gap in r²SCAN is typically 20 to 30% too narrow, by our tests."], "structure": {"cell": {"a": 11.528, "b": 12.619, "c": 7.466}, "sites": [["Sr", "8a", 0, 0, 0], ["Cl", "16b", 0.0533, 0.2309, 0.6862], ["O", "16b", 0.0116, 0.368, 0.231], ["O", "16b", 0.0407, 0.1927, 0.1297], ["O", "16b", 0.1224, 0.2088, 0.5243]], "relaxed_in": "r²SCAN", "starting_structure": "a calculated one from the Materials Project"}, "values": {"net_doping_per_cm3": [1e+18, 1e+19, 1e+20, 1e+21], "seebeck_coefficient_microvolt_per_K": {"300 K": [-646, -448, -256, -96], "600 K": [-737, -539, -342, -155], "900 K": [-780, -582, -384, -189]}, "seebeck_coefficient_with_scattering_by_density_of_states_microvolt_per_K": {"300 K": [-571, -374, -188, -35], "600 K": [-669, -471, -274, -91], "900 K": [-725, -526, -329, -138]}, "seebeck_coefficient_by_axis_microvolt_per_K": {"a": {"300 K": [-652, -454, -262, -96], "600 K": [-745, -547, -350, -164], "900 K": [-791, -593, -395, -201]}, "b": {"300 K": [-642, -445, -252, -101], "600 K": [-737, -539, -342, -155], "900 K": [-780, -581, -383, -188]}, "c": {"300 K": [-642, -444, -252, -91], "600 K": [-726, -528, -330, -140], "900 K": [-763, -564, -366, -168]}}, "conductivity_over_relaxation_time_1e18_per_ohm_m_s": {"300 K": [0.012, 0.12, 1.1, 9.5], "600 K": [0.0083, 0.083, 0.82, 6.9], "900 K": [0.0059, 0.059, 0.58, 5.1]}, "conductivity_over_relaxation_time_by_axis_1e18_per_ohm_m_s": {"a": {"300 K": [0.013, 0.13, 1.3, 11], "600 K": [0.01, 0.1, 0.99, 8.6], "900 K": [0.0074, 0.074, 0.73, 6.6]}, "b": {"300 K": [0.011, 0.11, 1.1, 8.7], "600 K": [0.0078, 0.078, 0.77, 6.5], "900 K": [0.0055, 0.055, 0.54, 4.8]}, "c": {"300 K": [0.011, 0.1, 1.0, 8.2], "600 K": [0.0071, 0.071, 0.69, 5.7], "900 K": [0.0047, 0.047, 0.46, 3.9]}}, "fermi_level_above_the_conduction_band_bottom_eV": {"300 K": [-0.13, -0.07, 0.0, 0.09], "600 K": [-0.32, -0.2, -0.08, 0.06], "900 K": [-0.55, -0.37, -0.19, 0.0]}, "conductivity_mass_in_electron_masses": {"300 K": [2.4, 2.4, 2.5, 3.0], "600 K": [3.4, 3.4, 3.4, 4.1], "900 K": [4.8, 4.8, 4.9, 5.5]}, "seebeck_mass_in_electron_masses": {"300 K": [3.3, 3.3, 3.3, 3.4], "600 K": [3.3, 3.3, 3.3, 3.2], "900 K": [3.1, 3.1, 3.0, 2.9]}, "highest_power_factor_over_relaxation_time_1e10_W_per_m_K2_s": {"300 K": 9.9, "600 K": 17, "900 K": 18}, "doping_at_that_power_factor_per_cm3": {"300 K": 4e+20, "600 K": 7e+20, "900 K": 1e+21}, "seebeck_coefficient_at_that_power_factor_microvolt_per_K": {"300 K": -147, "600 K": -178, "900 K": -192}, "gap_of_these_bands_eV": 7.1}, "ground_state": {"method": "r²SCAN", "program": "dft", "energy_above_hull_meV_per_atom": 115, "magnetic_order": "none"}, "notes_on_the_results": {"notes": ["The bands are r²SCAN's, corrected by a fit to HSE06's own levels at 38 k-points. Near the edges the fit misses a point that is left out of it by about 1 meV, on average.", "The bands have a gap of 7.10 eV, against a gap of 5.83 eV in r²SCAN with spin–orbit coupling.", "Within 0.3 eV of their bottom, the conduction bands have minima at a point near k = (0.83, 0, 0) (2 valleys, in one spin–orbit branch), at the zone-boundary point k = (1, 0, 0) (one valley, in one spin–orbit branch, 0.01 eV higher) and at the zone-boundary point k = (1, 0, 0) (one valley, 0.02 eV higher). Here k is in the reciprocal axes of the conventional cell. Valleys with a barrier of under 15 meV between them count as one. Where the coupling parts the spins, a valley that is named for a point may lie beside it."]}, "run_times": {"this_property": ["r²SCAN+SOC single point with band energies, 3 runs (18 atoms, 32 k-points): from 17 s (bands at 8 k-points) to 96 s (bands at 63 k-points) on 16 vCPUs (Intel Xeon), summing to 2.8 min.", "Gaussian-process model of a hybrid's correction to the bands, 3 runs: 2 to 3 s each on 4 vCPUs (AMD EPYC), summing to 7 s.", "HSE06+SOC single point with band energies, 3 runs (18 atoms, 3×3×3 k-mesh, light settings): from 4.3 min (bands at 12 k-points) to 6.5 min (bands at 9 k-points) on 16 vCPUs (Intel Xeon), summing to 16 min.", "BoltzTraP2, band interpolation and Boltzmann transport (18 atoms, 34 bands, 63 irreducible k-points): 14 s on 4 vCPUs (AMD EPYC).", "BoltzTraP2, band interpolation and search for valleys (18 atoms, 34 bands, 63 irreducible k-points): 4 s on 4 vCPUs (AMD EPYC).", "Together these used 5.1 vCPU-hours."]}}